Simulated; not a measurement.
{"formula": "SbSeF", "space_group": "P3m1", "property": "one free layer's structure and bands, and the energy to peel it off the crystal", "method": {"name": "r²SCAN+rVV10, with HSE06 for the gap that is marked so", "program": "dft", "known_error": "In our tests its exfoliation energies lay within the wide scatter of measurements for three crystals and 35% under the one measurement for a fourth, the gaps of 11 monolayers were on average a fifth narrower than tunnelling spectra give on a substrate (which itself narrows them), and the ionisation energies of three dichalcogenides were within 0.15 eV of the usual values on a substrate, so that with the narrow gaps their affinities came out 0.4 to 0.6 eV too large, while wide-gap BN's ionisation energy was 1.5 eV too small. Those tests were all without HSE06."}, "notes": ["Energies are for each Å² that the layer has in the crystal.", "The layer is polar, so its ionisation energies and affinities are for its lower face and then its upper one, by the heights in its structure.", "The layer's other figures leave out spin–orbit coupling.", "The shortest contact between the crystal's layers is Se–F.", "The layer was relaxed with about 14 Å of vacuum between its images, keeping its symmetry, and wasn't tested for distortions or unstable vibrations. Its cell is converged to about 0.3% by its stress, with any steps made between relaxations in fixed cells.", "The space group and the ground state are the bulk crystal's, as are the sizes of the errors in the later notes, though their warnings about the method hold for the layer too.", "The remaining notes are on the crystal's structure and ground state.", "With spin–orbit coupling a gap in r²SCAN+rVV10 is usually too narrow, so it needn't be nearer the real one than the gap without."], "caution": "Some of these results are doubtful; see the notes after them.", "structure": {"free_layer": {"layer_group_in_its_standard_setting": "p3m1", "cell": {"a": 3.884, "b": 3.884, "gamma": 120.0}, "columns": ["element", "x", "y", "height_Å"], "atoms": [["Sb", 0.0, 0.0, -0.349], ["Se", 0.6667, 0.3333, 1.244], ["F", 0.3333, 0.6667, -1.244]], "relaxed_in": "r²SCAN+rVV10"}, "bulk_crystal": {"cell": {"a": 3.95, "c": 4.698}, "sites": [["Sb", "1a", 0, 0, 0], ["Se", "1b", "1/3", "2/3", 0.3323], ["F", "1c", "2/3", "1/3", 0.8361]], "relaxed_in": "r²SCAN+rVV10", "starting_structure": "a calculated one from the Alexandria database"}}, "values": {"exfoliation_energy_meV_per_Å2": 20.4, "exfoliation_energy_meV_per_atom": 92, "layer_band_gap_eV": 2.23, "layer_gap_is_direct": false, "layer_least_direct_gap_eV": 2.52, "layer_valence_top_at": "a point 0.4 of the way from Γ to K", "layer_conduction_bottom_at": "Γ", "layer_band_gap_hse06_eV": 2.67, "layer_band_gap_with_spin_orbit_eV": 2.13, "layer_ionisation_energy_eV": [6.64, 6.6], "layer_electron_affinity_eV": [4.42, 4.37], "layer_step_in_vacuum_level_eV": 0.05, "layer_magnetic_order": "none", "layer_thickness_between_outermost_nuclei_Å": 2.49, "layer_strain_when_freed_percent": -1.7, "layer_spacing_in_the_crystal_Å": 4.7, "shortest_contact_between_layers_Å": 3.29}, "ground_state": {"method": "r²SCAN+rVV10", "program": "dft", "energy_above_hull_meV_per_atom": 105, "magnetic_order": "none"}, "notes_on_the_results": {"notes": ["Where the edges lie is less sure than the gap, since other valleys may come close.", "In HSE06, by the DFT code, at the same positions and without spin–orbit coupling or a dipole correction, the layer's gap is 2.67 eV, indirect by 0.27 eV. The crystal's gap in HSE06 is 1.21 eV.", "In the DFT code's r²SCAN+rVV10, with no dipole correction, the layer's gap is 2.13 eV with spin–orbit coupling and 2.23 eV without.", "The remaining notes are on the crystal's structure and ground state.", "At its size, the gap in r²SCAN+rVV10 is typically 20 to 40% too narrow, by our tests, and can be under half the real one."]}, "run_times": {"this_property": ["r²SCAN+rVV10 single point, 8 runs (3 atoms): from 4 s to 12 s (both of those: 8×8×8 k-mesh) on 4 vCPUs (AMD EPYC), summing to 52 s.", "r²SCAN+rVV10 relaxation in a fixed cell, 3 runs (3 atoms, 64 k-points, cell with vacuum): from 8 s (6 steps) to 12 s (5 steps) on 4 vCPUs (AMD EPYC), summing to 29 s.", "r²SCAN+rVV10 single point with band energies, 6 runs (3 atoms, 36 k-points, cell with vacuum): from 7 s (bands at 43 k-points) to 13 s (bands at 56 k-points) on 4 vCPUs (AMD EPYC), summing to 61 s.", "HSE06 single point with band energies, 2 runs (3 atoms): 12 s (72 k-points, bands at 1 k-point, cell with vacuum) and 17 s (288 k-points, bands at 2 k-points) on 16 vCPUs (AMD EPYC).", "r²SCAN+rVV10+SOC single point with band energies (3 atoms, 36 k-points, bands at 10 k-points, cell with vacuum): 13 s on 4 vCPUs (AMD EPYC).", "r²SCAN+rVV10+SOC single point with band energies (3 atoms, 36 k-points, with a search for the band edges over many further k-points, cell with vacuum): 8 s on 16 vCPUs (AMD EPYC).", "Together these used 20 vCPU-minutes."]}}